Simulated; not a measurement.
{"molecule": "SnH2(OH)2", "what": "The cross section and rate for the ionisation of dihydridodihydroxotin by electrons, with its polarisability, in the gas", "formula": "H4O2Sn", "ligands": {"OH": "hydroxo"}, "about": "Each species is calculated as one molecule in vacuum, in its lowest form found. Molecules are chosen to fill series, and some have never been made.", "series": ["The ions of MH2(OH)2, in the gas", "The ions of Sn(OH)2X2, in the gas", "The ions of SnH2X2, in the gas", "The ions of SnHₙ(OH)2, in the gas", "The ions of SnH₄₋ₙ(OH)ₙ, in the gas", "The ions of SnH2(OH)ₙ, in the gas"], "method": {"structure": "The lowest form found of the neutral, a singlet, from starts that the learned potential OrbMol-v2 proposed. It was relaxed in ωB97X-D3(BJ), in PySCF.", "cross_section": "The binary-encounter-Bethe (BEB) model of Kim and Rudd (Phys. Rev. A 50, 3954), a formula with no fitted constant, on the binding and kinetic energies of Hartree–Fock orbitals from PySCF 2.15.1. Those are in def2-TZVP. The level with the largest share (62%) of the orbital that ωB97X-D3(BJ)'s ion lacks is moved to ωB97M-V's vertical ionisation energy, as is any that lies above that, and the others keep Hartree–Fock's energies, which are often too deep. The rates depend strongly on those levels, so they're rougher than the peak. It's the total over all the ions that a collision gives, but leaves out excitation followed by autoionisation. Orbitals of like energies are listed together. Atoms beyond Ne have that basis uncontracted, and SBKJC core potentials, after Huo and Kim (Chem. Phys. Lett. 319, 576). Ionisation from those cores is left out.", "on_G₀W₀'s_levels": "The same sum, on ωB97X-D3(BJ)'s orbitals in that basis, with their binding energies from PySCF's G₀W₀ (density-fitted, by analytic continuation), and with no level moved. Each estimates a band of the photoelectron spectrum, without spin–orbit coupling, though beyond about 20 eV a real band often breaks up into satellites. Levels that DFT puts deeper than 40 eV only keep DFT's energies, and are marked so. A level's make-up is Löwdin's, in the free atoms' orbitals.", "dipole_and_polarisability": "ωB97M-V without its VV10 term, in PySCF, with all electrons in x2c-TZVPPall and diffuse functions. The polarisability is the electronic part alone, from the dipole in small static fields."}, "checks_against_measurements": ["On 13 measured peak cross sections of main-group molecules (etchants, CO2 and halides of Si, Ga, Ge and Sn), BEB on Hartree–Fock's levels is off by a mean of 1.54 Å² (20.6%), and it misses the limits that were set beforehand (20% in values, 50% in their differences, and 85% of those with the right sign). Its mean signed error is -9.8%, and its largest is 3.71 Å². Its differences between related molecules are 38% off, and 10 of the 11 that are clearly not zero have the right sign. On those 13, BEB on G₀W₀'s levels is off by 22.7%, and misses the limits too. On 7 more (alcohols, oxides of nitrogen and C2H2), which are too few to judge, the two are off by 12.5% and 20.6%, or 16.1% and 19.5% with a rough value for SiMe4.", "The rates, and the cross sections away from the peak, aren't checked.", "On 240 measured photoelectron bands up to 20 eV, of 50 small closed-shell molecules with no metal (matched in order), G₀W₀ is off by a mean of 0.24 eV (1.6%) and at most 1.0 eV, which passes the limit of 3% that was set beforehand. On 58 measured first bands of closed shells, many with heavy atoms, G₀W₀ is off by a mean of 0.15 eV (1.3%) and at most 0.5 eV, which passes the limit of 3% that was set beforehand. Radicals' aren't checked.", "On 16 measured polarisabilities (of hydrides, halides, three metallocenes and OsO4), ωB97M-V is off by a mean of 0.31 Å³ (3.6%), which passes the limit of 6% that was set beforehand, as do its trends. It had no case like this one, so this counts as unchecked."], "vertical_ionisation_energy_eV": {"ωB97M-V": 11.09, "PBE0-D3(BJ)": 10.69, "r²SCAN-D4": 10.41, "B2GP-PLYP-D3(BJ)": 11.12, "CCSD(T)": 11.21}, "Hartree–Fock_orbitals_[binding_eV,kinetic_eV,electrons]": [[12.5, 28.4, 2], [12.9, 51.2, 2], [13.0, 57.8, 2, "moved to the ionisation energy"], [14.2, 44.7, 4], [16.0, 43.3, 2], [17.7, 48.7, 2], [19.4, 30.1, 2], [35.2, 71.5, 4], [558.9, 794.5, 4]], "BEB_cross_section_Å²": {"12 eV": 0.0638, "15 eV": 0.681, "20 eV": 2.3, "30 eV": 4.84, "50 eV": 7.01, "70 eV": 7.6, "100 eV": 7.56, "200 eV": 6.19, "500 eV": 3.72, "1000 eV": 2.27}, "its_peak": {"eV": 81, "Å²": 7.66}, "BEB_rate_coefficient_for_Maxwellian_electrons_m³_per_s": {"kT = 2 eV": {"value": 9.4e-17, "with_the_methods'_highest_and_lowest_ionisation_energies": [9.1e-17, 1.1e-16]}, "kT = 3 eV": {"value": 1e-15, "with_the_methods'_highest_and_lowest_ionisation_energies": [9.8e-16, 1.1e-15]}, "kT = 5 eV": {"value": 7.9e-15, "with_the_methods'_highest_and_lowest_ionisation_energies": [7.8e-15, 8.5e-15]}, "kT = 10 eV": {"value": 4.7e-14, "with_the_methods'_highest_and_lowest_ionisation_energies": [4.7e-14, 4.9e-14]}}, "on_G₀W₀'s_levels": {"G₀W₀_levels_[binding_eV,kinetic_eV,electrons,make-up]": [[11.4, 58.3, 2, "91% O 2p"], [11.6, 56.2, 2, "91% O 2p"], [11.9, 44.6, 2, "61% O 2p, 28% H 1s"], [12.9, 46.9, 2, "75% O 2p"], [13.1, 30.4, 2, "40% O 2p, 30% H 1s"], [14.9, 42.9, 2, "48% O 2p, 28% H 1s"], [16.5, 49.4, 2, "69% O 2p"], [18.2, 26.8, 2, "39% O 2p, 35% Sn 5s"], [30.3, 71.8, 4, "74% O 2s"], [522.5, 793.9, 4, "100% O 1s", "DFT's"]], "BEB_cross_section_Å²": {"12 eV": 0.0764, "15 eV": 0.959, "20 eV": 2.84, "30 eV": 5.54, "50 eV": 7.84, "70 eV": 8.43, "100 eV": 8.32, "200 eV": 6.76, "500 eV": 4.04, "1000 eV": 2.47}, "its_peak": {"eV": 79, "Å²": 8.47}, "BEB_rate_coefficient_for_Maxwellian_electrons_m³_per_s": {"kT = 2 eV": 1.3e-16, "kT = 3 eV": 1.3e-15, "kT = 5 eV": 9.7e-15, "kT = 10 eV": 5.5e-14}, "agreement": "Its first level, at 11.36 eV, is 2% above ωB97M-V's vertical ionisation energy. Its peak is 11% above that on Hartree–Fock's levels, and its rate at kT = 3 eV is 29% above theirs."}, "in_ωB97M-V": {"dipole_moment_D": 0.63, "mean_polarisability_Å³": 7.06}, "atoms_in_ωB97X-D3(BJ)_Å": "Sn 0.000 0.000 0.000; H -0.043 -1.400 -0.952; H 0.619 1.423 -0.680; O -1.859 0.229 0.580; H -2.002 0.997 1.139; O 1.084 -0.260 1.614; H 0.821 -1.018 2.142", "run_times": ["ωB97X-D3(BJ) relaxations of a neutral species, with its vibrations, and its single points in four functionals and with spin–orbit coupling, and its ions at that structure, its Hartree–Fock orbitals and its dipole in small fields, in PySCF (7 atoms): 422 s on 4 vCPUs (AMD EPYC).", "ωB97X-D3(BJ) single points of a neutral and its cation, with the neutral's Hartree–Fock orbitals and G0W0 levels, in PySCF (7 atoms): 31 s on 4 vCPUs (Intel Xeon)."]}